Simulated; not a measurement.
{"formula": "Ca2ScNbO6", "space_group": "P2_1/c", "property": "large polarons", "method": {"name": "r²SCAN, by Fröhlich's model and Feynman's solution of it, from the band masses, the Born charges and the vibrations at Γ", "program": "dft", "known_error": "In our tests on six simple semiconductors and halides, the electrons' coupling lay within 20% of the value that follows from measurements in five (listed by Devreese, arXiv:cond-mat/0004497) and was half of it in CuCl (whose measured phonon we took from memory), and holes, edges of d or f bands and compounds of Pb, Bi or Po weren't tested."}, "notes": ["Masses are in electron masses, at the polar phonons' energy from each band edge, and α is the Fröhlich coupling. The model leaves out short-range forces, which can trap a carrier whatever its α.", "Here k is in the reciprocal vectors of the cell that is given.", "The remaining notes are on the crystal's structure and ground state.", "In a wide-gap oxide of Ti, V, Nb, Ta, Mo or W, the gap in r²SCAN is typically 0 to 15% below the measured edge of absorption, by our tests."], "structure": {"cell": {"a": 5.485, "b": 5.658, "c": 9.581, "beta": 124.96}, "sites": [["Ca", "4e", 0.2615, 0.0516, 0.7486], ["Sc", "2a", 0, 0, 0], ["Nb", "2d", 0.5, 0, 0.5], ["O", "4e", 0.1591, 0.0339, 0.2571], ["O", "4e", 0.2576, 0.6962, 0.0495], ["O", "4e", 0.3604, 0.2104, 0.0539]], "relaxed_in": "r²SCAN", "starting_structure": "a calculated one from the Materials Project"}, "values": {"electron_frohlich_coupling": 2.6, "electron_polaron_binding_meV": 216, "electron_polaron_mass_m_e": 2.0, "hole_frohlich_coupling": null, "hole_polaron_binding_meV": null, "hole_polaron_mass_m_e": null, "mean_longitudinal_polar_phonon_meV": 80}, "ground_state": {"method": "r²SCAN", "program": "dft", "energy_above_hull_meV_per_atom": 0, "magnetic_order": "none"}, "notes_on_the_results": {"notes": ["ε∞ is 4.53 and ε₀ is 36.1, and 1/ε∞ − 1/ε₀, as a mean over directions, is 0.193. The longitudinal polar modes that screen most lie between 56 and 93 meV.", "Electrons, at Γ: the conductivity mass is 1.2, and α uses ⟨√m⟩² = 1.0. Summed over the polar modes, α is 2.60, and with a mean phonon of 80 meV the length √(ħ/2mω) is 6.7 Å. The polaron is bound by 216 meV, and its mass is 2.0.", "Holes, at Γ: the conductivity mass is 5.3, and α uses ⟨√m⟩² = 4.8, over 2 bands. Summed over the polar modes, α is 5.57, and with a mean phonon of 81 meV the length √(ħ/2mω) is 3.1 Å. The polaron is bound by 496 meV, and its mass is 29. The bands' mixing, which is left out, would make the polaron heavier. By direction and band, the masses run from about 0.94 to 14 or more, so one mass stands for them only roughly. The polaron's binding and mass are unsure, since so strongly coupled a carrier may well trap itself and hop, which a large polaron's model doesn't describe. The conductivity mass and the polaron's mass are unsure, since they depend on how the band is interpolated and averaged between the calculated directions. None of these numbers for the holes counts as a value, since in some directions their band turns back short of the energy at which its mass is fitted, so that the fitted masses jump from one direction to the next, and since in r²SCAN another valley at a point near k = (0.17, 0.02, −0.48), or a flat stretch of the band, lies within 0.05 eV of their edge, and the model leaves that out.", "Each band within 0.12 eV of an edge is calculated out to 0.4 Å⁻¹ from it, and interpolated smoothly between the calculated directions. The conductivity mass is from the carriers' mean squared speed in those bands, by Boltzmann's weights. Their kT is set to two fifths of the phonons' energy, so that a parabolic band's current would be carried at that energy.", "For the coupling and the range of masses, a band is taken as a parabola in each direction, which understates α and the polaron's mass where it flattens further out. Where it doesn't reach the phonons' energy, the parabola is fitted where it comes nearest to that, and is rough. In the coupling, a split-off band counts by its Boltzmann factor at 300 K, or is left out if it's over 0.04 eV away and flat in some direction. A polaron's mass is the conductivity mass times the factor that Feynman's whole solution gives for the ellipsoid that best fits its band."]}, "run_times": {"this_property": ["r²SCAN DFPT Γ-point phonons, permittivity and Born charges with their ground state (20 atoms, 36 k-points, further k-points of its own for the field's response): 45 s on 16 vCPUs (Intel Xeon).", "r²SCAN single point with band energies (20 atoms, 36 k-points, bands at 105 k-points): 14 s on 16 vCPUs (Intel Xeon).", "r²SCAN single point with band energies, 3 runs (20 atoms, 36 k-points): from 12 s (bands at 10 k-points) to 29 s (bands at 27 k-points) on 4 vCPUs (Intel Xeon), summing to 60 s.", "Together these used 20 vCPU-minutes."]}}